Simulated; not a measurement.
{"formula": "Sr2RuIrO6", "space_group": "R-3", "property": "magnetic ground state among collinear orders", "method": {"name": "r²SCAN", "program": "The DFT code, and the DFT code for spin–orbit coupling, in r²SCAN's locally collinear form", "known_error": "On insulators without a U in our tests, it told rightly whether a magnet has a net moment or is an antiferromagnet in 124 of 135, missed measured ordered moments by 0.4 μB on average, and gave an order to 9 of 22 that really have none. Its competing phases and elements may have used one too. Put on one zero, their energies agreed within 0.13 meV per atom in nine of ten, but about one magnetic run in fifty ended in another state."}, "notes": ["The moments are spins alone, and a site's is that within a sphere whose radius is about 0.4 of its atom's shortest bond. That holds only a third to three quarters of a 4d or 5d ion's spin.", "The values with spin–orbit coupling rest on a further run, with no atom moved and the spins started along c. All the others leave it out.", "The magnetic orders were compared without spin–orbit coupling, which is strong on Ru and Ir, and can change which is lowest."], "caution": "Some of these results are doubtful; see the notes after them.", "values": {"magnetic_order": "ferromagnetic", "kind_of_order_is_decided_in_this_method": true, "net_moment_μB_per_formula_unit": 3.0, "magnetisation_T": 0.29, "site_moments_μB": {"Ru": 1.33, "Ir": 0.32, "O": 0.13}, "with_spin_orbit": {"sizes_of_spin_moments_μB": {"Ru": 1.3, "Ir": 0.3}, "net_spin_moment_μB_per_formula_unit": 2.9}, "without_it_on_the_same_k_points": {"sizes_of_spin_moments_μB": {"Ru": 1.33, "Ir": 0.33}, "net_spin_moment_μB_per_formula_unit": 3.0}, "list_of_orders": [{"order": "parallel spins", "energy_meV_per_magnetic_atom": 0}, {"order": "spins opposed in 1/6 of the Ru–Ru pairs at 5.50 Å", "energy_meV_per_magnetic_atom": 3.4}, {"order": "spins opposed in 1/3 of the Ru–Ru pairs at 5.50 Å", "energy_meV_per_magnetic_atom": 13.8}, {"order": "spins opposed in all of the Ru–Ru pairs at 5.50 Å", "energy_meV_per_magnetic_atom": 14.7}]}, "structure": {"cell": {"a": 5.638, "c": 13.304}, "sites": [["Sr", "6c", 0, 0, 0.2506], ["Ru", "3a", 0, 0, 0], ["Ir", "3b", 0, 0, 0.5], ["O", "18f", 0.0054, 0.4385, 0.7496]], "relaxed_in": "r²SCAN", "starting_structure": "a calculated one from the Alexandria database"}, "ground_state": {"method": "r²SCAN", "program": "The DFT code, and the DFT code for spin–orbit coupling, in r²SCAN's locally collinear form", "energy_above_hull_meV_per_atom": 26}, "notes_on_the_results": {"notes": ["By their coarse meshes of k-points, the list's energies can be several meV off.", "The pairs that O bridges at over 140° are Ir–O–Ru at 3.94 Å (159°).", "This is the lowest state found from seven collinear starts. The list's distances and energies, per Ru, are from rougher runs with fewer k-points, on the structure relaxed from parallel spins. With the full k-points, and relaxed only where that promised a gain, the best other state lies 4.3 meV per Ru higher. The best other state turns over less often than the simplest orders do, as with two layers up and two down. Against parallel spins, one of the simplest lies at +16.1 meV per Ru with the full k-points, and any that had only a rougher run may lie lower. The list leaves out further states, from +18.8 up.", "Without a U, the gap in r²SCAN of a compound with moments on an open d shell can be several times too narrow.", "The two runs' gaps are none with the coupling and 0.10 eV without it, where one under 0.05 eV counts as none.", "With spin–orbit coupling, Ir's spin density can point many ways within each atom, and r²SCAN has no unique form for that. The run with it takes the locally collinear form, which follows the spin's direction at each point. The gap and Ir's spin can depend strongly on that choice, and on the code. The projected form, which is the DFT code's default and takes only the spin along one axis, tends to give narrower gaps, and the multicollinear form wider ones. None is known to be the most accurate.", "The integral of the spin density's size, whatever its direction, is 3.01 μB per formula unit with the coupling and 3.11 without it."]}}